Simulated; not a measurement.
{"fragment": "C2", "formula": "C2", "face": "Co(0001)", "about": "Part of a network of reactions for the thermal atomic layer deposition of Co on itself. The slab was cut from the crystal at rev-vdW-DF2's lattice (a = 2.478, c = 4.003 Å), and is 6.0 Å thick, with its lowest 50% of atoms held. It's a magnet in rev-vdW-DF2, with up to 1.7 μB on an atom, and the learned potentials that proposed its structures take no spin. In rev-vdW-DF2's tests of this slab with Cl, CO and an adatom, a finer k-mesh than the energies' moved an energy of adsorption by up to 0.02 eV (1.2%), a wider cell (where the site was the same) by 0.01 eV (0.7%), and more held layers by 0.02 eV (0.9%), where the percentages are of those energies' mean size. r²SCAN+rVV10 makes the clean slab a stronger magnet than rev-vdW-DF2 does (1.80 μB an atom against 1.67), and can stand apart on it: counted from CH₄ and H₂, it puts a C atom 0.67 eV higher, against at most 0.13 on the pure metals without spin.", "method": "Plane-wave PAW DFT. rev-vdW-DF2 made the structures and vibrations, from starts that learned potentials proposed, and r²SCAN+rVV10, optB88-vdW and RPBE are single points on those structures. optB88-vdW is close kin to rev-vdW-DF2, so their agreement shows little, and RPBE has no dispersion, so it binds large fragments too weakly. A star marks what is adsorbed. Each fragment is alone in its cell on a clean face, where a film that grows is crowded and rough. Energies are electronic, with no zero-point energy unless they say so. The slab is Co64, with its lowest 32 atoms held, in a cell of 0.85 nm² by 20 Å, with a dipole correction. Its k-mesh is 2×2 shifted for structures and 3×3 shifted for energies, which are extrapolated from a Gaussian smearing of 0.2 eV. Each energy had a search for lower electronic states. rev-vdW-DF2's also tested for a magnet, and the other methods have spin only where it found one. Free molecules and solids were relaxed in rev-vdW-DF2 too, in cells and meshes of their own, and each method has one cutoff for them and the slab. Atoms count as bonded within 1.22 times the sum of their covalent radii plus 0.1 Å, and hollows of different stacking aren't told apart. Wavenumbers are with the slab held still, so by the reduced mass the stretch of a bond to one of its atoms is too low, by up to about half where that atom is much the lighter.", "search": "The learned potential PET-MAD relaxed 40 starts, which were made by docking it at random sites. It then tried 16 changes to the lowest. Another learned potential relaxed 48 more starts. DFT relaxed 1 of the proposed structures.", "known_errors": ["Against 9 binding energies of H, O and small molecules on Ru, Rh and Ir, derived from measurements, the mean absolute error was 0.33 eV (29% of the mean size) in rev-vdW-DF2, 0.49 (43%) in r²SCAN+rVV10, 0.33 (29%) in optB88-vdW and 0.29 (25%) in RPBE. In rev-vdW-DF2, all of them were too strong. RPBE's error is mostly that of NH₃ and two alkanes, which it binds too weakly or not at all. In rev-vdW-DF2, 7 differences between them of over 0.2 eV (0.61 on average) were 25% off, and 100% had the right sign. So rev-vdW-DF2 missed our pass mark (0.2 eV and 25%, with differences under 50% off and 85% right in sign). Trends between faces are barely tested. No measured case had a halogen, a precursor or a large ligand, or was on Mo or a compound.", "No measured case had B, Si, P, a bare cluster or a C–C scission, and the error in an energy of formation grows with each atom.", "A random 75 early fragments were searched again, about three times as hard and from another seed. In rev-vdW-DF2 that found a state over 0.1 eV lower (3% of a mean formation energy) in 6 of them, by at most 0.8 eV. The larger ones among them had had about 50 to 65 starts on PET-MAD, where later ones have 112."], "formation_energy_eV": {"reaction": "2 CH4(g) → C2* + 4 H2(g)", "rev-vdW-DF2": 3.39, "r²SCAN+rVV10": 3.74, "optB88-vdW": 3.44, "RPBE": 4.13, "range": "0.74 eV, 20% of their mean size (0.35 eV without RPBE)", "signs": "agree"}, "formation_energy_per_atom_eV": {"rev-vdW-DF2": 1.69, "r²SCAN+rVV10": 1.87, "optB88-vdW": 1.72, "RPBE": 2.06}, "in_rev-vdW-DF2": {"bonded": "C to 3 Co (×2)", "bonds_to_the_slab_Å": {"C1–Co(s)": [1.87, 2.0, 2.01], "C2–Co(s)": [1.88, 2.01, 2.01]}, "own_bonds_Å": {"C1–C2": 1.34}, "bader_charge_e": -1.03, "bader_charges_e": {"C1": -0.52, "C2": -0.51}, "work_function_eV": {"clean": 5.21, "with_it": 5.43}, "d_band_centre_of_the_bonded_atoms_when_clean_eV": -1.39, "moment_of_the_cell_μB": {"clean": 106.89, "with_it": 105.78}, "largest_move_of_a_slab_atom_Å": 0.15, "wavenumbers_cm-1": "337 355 371 418 487 1378", "structure_Å": "C1 0.00 0.00 1.28; C2 1.17 0.66 1.32; Co(s) -1.28 -0.74 0.13; Co(s) 1.29 -0.84 -0.01; Co(s) -0.07 1.53 -0.01; Co(s) 2.44 1.40 0.15"}, "run_times": ["a search for a fragment's poses with the learned potential PET-MAD (66 atoms): 115 s on 16 vCPUs (Intel Xeon).", "relaxations with a learned potential, and not DFT (66 atoms): 5 s on one shared H100.", "rev-vdW-DF2 relaxation of a slab, 2 runs (64 to 66 atoms): 82 to 287 s each on 16 vCPUs (Intel Xeon).", "rev-vdW-DF2 single point on a slab, with a search for lower electronic states, 3 runs (64 to 66 atoms): 124 to 186 s each on 16 vCPUs (AMD EPYC, Intel Xeon).", "r²SCAN+rVV10 single point on a slab, with a search for lower electronic states, 2 runs (64 to 66 atoms): 273 to 856 s each on 16 vCPUs (AMD EPYC, Intel Xeon).", "optB88-vdW single point on a slab, with a search for lower electronic states, 2 runs (64 to 66 atoms): 120 to 284 s each on 16 vCPUs (AMD EPYC, Intel Xeon).", "RPBE single point on a slab, with a search for lower electronic states, 2 runs (64 to 66 atoms): 154 to 286 s each on 16 vCPUs (Intel Xeon).", "rev-vdW-DF2 force constants of an adsorbate by finite differences in the DFT code (66 atoms): 538 s on 16 vCPUs (Intel Xeon)."]}